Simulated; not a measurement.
{"formula": "CdSnAs2", "space_group": "P-4m2", "property": "band gap", "method": {"name": "HSE06, without phonons or spin–orbit coupling, but for the values that name the coupling", "program": "dft", "known_error": "In our tests HSE06 closed several narrow gaps, of up to 0.3 eV, and an optical one of 0.75 eV. A zero can also be false where the real crystal has a lower symmetry."}, "caution": "The crystal's structure or ground state is in some doubt; see the notes after the results.", "structure": {"cell": {"a": 4.254, "c": 6.175}, "sites": [["Cd", "1a", 0, 0, 0], ["Sn", "1c", 0.5, 0.5, 0.5], ["As", "2g", 0, 0.5, 0.2482]], "relaxed_in": "r²SCAN+rVV10", "starting_structure": "a calculated one from the Materials Project"}, "values": {"band_gap_eV": 0.0, "band_gap_with_spin_orbit_eV": 0.0}, "measured": ["Measured on CdSnAs2 (chalcopyrite, I-42d): band gap 0.26 eV (298 K).", "Measured on CdSnAs2 (I-42d): band gap 0.26 eV.", "Measured on CdSnAs2 (chalcopyrite, I-42d): band gap 0.26 eV (0 K)."], "ground_state": {"method": "r²SCAN+rVV10", "program": "dft", "energy_above_hull_meV_per_atom": 24, "band_gap_eV": 0.0, "band_gap_with_spin_orbit_eV": 0.0, "magnetic_order": "none"}, "notes_on_the_results": {"notes": ["The bands touch, cross or nearly do, so any gap is under 0.05 eV.", "The band edges aren't followed once the gap has closed, so how far the bands overlap or have crossed is unknown.", "When HSE06 is made self-consistent with spin–orbit coupling, any gap is still under 0.05 eV.", "The remaining notes are on the crystal's structure and ground state.", "The crystal lies 24 meV per atom above another structure of this formula, one from the Materials Project in space group I-42d.", "The ground state's bands, in r²SCAN+rVV10, touch or overlap only slightly, and that functional can close a real gap."]}, "run_times": {"this_property": ["HSE06 single point with band energies (4 atoms, 245 k-points, bands at 2 k-points): 47 s on 16 vCPUs (AMD EPYC).", "HSE06+SOC single point with band energies (4 atoms, 245 k-points, bands at 2 k-points): 3.2 min on 16 vCPUs (AMD EPYC).", "Together these used 64 vCPU-minutes."]}}